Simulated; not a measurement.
{"formula": "Ba3LaInO6", "space_group": "R-3c", "property": "refractive index and optical absorption", "method": {"name": "r²SCAN by independent particles, moved to HSE06's gap, without excitons, local fields, phonons or spin–orbit coupling", "program": "dft", "known_error": "In our tests on 54 crystals with direct gaps over 1.2 eV, it missed the refractive index measured below the gap by 3% on average, while Abbe numbers were about a quarter too high, and absorption near the edge was often only half the measured."}, "notes": ["r²SCAN misplaces the f levels of La, so the transitions from or to them are unreliable.", "The remaining notes are on the crystal's structure and ground state.", "The gap in r²SCAN is typically 20 to 30% too narrow, by our tests."], "values": {"refractive_index_at_long_wavelengths": 1.98, "electronic_permittivity": 3.92, "refractive_index_at_589_nm": 2.02, "refractive_index_at_589_nm_by_polarisation": {"across c": 2.0, "along c": 2.05}, "birefringence_at_long_wavelengths": 0.046, "birefringence_at_589_nm": 0.049, "abbe_number": 33, "onset_of_direct_absorption_at_1_per_μm_eV": 4.8, "onset_above_band_gap_eV": 0.24, "onset_of_direct_absorption_at_10_per_μm_eV": 5.17, "direct_absorption_at_589_nm_per_μm": 0, "efficiency_of_an_ideal_solar_cell_0.5_μm_thick_by_direct_absorption_percent": 0.0}, "structure": {"cell": {"a": 10.523, "c": 12.231}, "sites": [["Ba", "18e", 0.3638, 0, 0.25], ["La", "6a", 0, 0, 0.25], ["In", "6b", 0, 0, 0], ["O", "36f", 0.0207, 0.1761, 0.3883]], "relaxed_in": "r²SCAN", "starting_structure": "a guess, made by putting other elements into another crystal's structure, and relaxing or resizing it with learned potentials"}, "ground_state": {"method": "r²SCAN", "program": "dft", "energy_above_hull_meV_per_atom": 0, "magnetic_order": "none"}, "notes_on_the_results": {"notes": ["Every transition is moved up by 0.93 eV, which makes the least direct gap 4.56 eV, as in HSE06. That is also its band gap.", "The transition across r²SCAN's least direct gap, at Γ, is weak: its Kane energy 2|p|²/m is 0.90 eV, as a mean over polarisations (0.00 across c and 2.7 along c). The first transition at that point whose mean Kane energy is 1 eV or more lies 0.43 eV higher.", "Some polarisation reaches 1 per μm at 4.59 eV, and at 4.90 eV all of them do, a spread of 0.31 eV. By axis, it is first reached at 4.90 eV across c and 4.59 eV along c.", "Up to 12 eV, the mean ε₂, smoothed, has peaks of 4.7 at 7.2 eV and 6.0 at 8.4 eV.", "The onsets share the error of HSE06's gap. In our tests on crystals other than halides to which it gave 4 to 6 eV, HSE06 missed 14 measured band gaps by 0.4 eV on average, nearly always too narrow, and 28 edges of absorption by as much, either way."]}, "run_times": {"this_property": ["HSE06 single point with band energies (22 atoms, 3×3×3 k-mesh, bands at 4 k-points): 43 s on 16 vCPUs (AMD EPYC).", "r²SCAN single point with independent-particle optics, 2 runs (22 atoms, 54 k-points): 32 s (1 k-point for the optics, 97 empty bands) and 29 min (132 empty bands) on 4 vCPUs (AMD EPYC).", "Together these used 2.2 vCPU-hours."]}}